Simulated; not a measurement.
{"formula": "Cu2HfTe2Se", "space_group": "C2/m", "property": "point defect", "of": {"defect": "F on Te's site", "site": ["Te", "4i", 0.419, 0, 0.6294]}, "method": {"name": "HSE06 supercell at one k-point, with the atoms held where r²SCAN left them after a search in PBEsol, and corrected for its size", "program": "VASP 6.6.1, with our DFT code for the band gap and the permittivities, and pydefect 0.10.1 for the correction"}, "notes": ["Charges from +1 to −1 were calculated, in a supercell of 48 atoms whose images lie 10.8 Å apart. There, at one mean-value k-point, away from Γ, VASP relaxed eleven defect structures with PBEsol, and then, with r²SCAN, the best at each charge that the defect held. A relaxation stops, often at its first step in the second functional, once it is predicted to gain under 4 meV more in the first or 8 meV in the second, and that gain is counted. One that runs out of steps may have up to 50 meV left. The size correction (after Kumagai and Oba) uses a static permittivity of 11 to 20 by axis. Of two sites it is on the one that is lowest at a charge of +1, by 1.02 eV in PBEsol. Its other charges were started only there, and on another site its levels may differ.", "Only the nearest neighbours are listed, so longer bonds may be left out.", "A shallow level's depth isn't the hybrid's own, since the model takes its mass and permittivity from the study in r²SCAN.", "The remaining notes are on the crystal's structure and ground state.", "r²SCAN puts Cu's and Ag's filled d levels too high, so such a compound's gap is typically 0.6 to 1.1 eV too narrow, and can close."], "caution": "Some of these results are doubtful; see the notes after them.", "values": {"host_band_gap_eV": 0.89, "stable_charges": [1, 0], "transition_levels": [{"charges": "+1/0", "above_valence_band_eV": 0.82, "below_conduction_band_eV": 0.07, "kind": "shallow donor"}]}, "structure": {"cell": {"a": 19.885, "b": 4.021, "c": 7.238, "beta": 98.39}, "sites": [["Cu", "4i", 0.0451, 0, 0.1569], ["Cu", "4i", 0.287, 0, 0.5761], ["Hf", "4i", 0.3579, 0, 0.9488], ["Te", "4i", 0.2498, 0, 0.2166], ["Te", "4i", 0.419, 0, 0.6294], ["Se", "4i", 0.083, 0, 0.854]], "relaxed_in": "r²SCAN", "starting_structure": "a calculated one from the Open Quantum Materials Database"}, "ground_state": {"method": "r²SCAN", "program": "our DFT code", "energy_above_hull_meV_per_atom": 14, "magnetic_order": "none"}, "notes_on_the_results": {"notes": ["VASP then ran HSE06 on two of the defect's structures and on the perfect cell, with the atoms held. Those are the states that were stable in r²SCAN or might become so, and the hybrid hasn't tested any other charge. The valence-band top is the perfect cell's highest level, moved by r²SCAN's step from its k-point to the true top, and the gap of 0.9 eV is HSE06's by our DFT code. These values leave out spin–orbit coupling, which narrows the ground state's gap by 0.09 eV.", "As the Fermi level rises through the gap, the defect's charge goes from +1 to 0. (+1/0) is shallow: no deeper state of its electron was found, and a hydrogen-like model with a calculated band mass of 1 free-electron masses binds it by roughly 0.068 eV. No negative state was found to be stable in the gap.", "Counting from the valence-band top, the study from r²SCAN's energies, in the same gap, has (+1/0) shallow, about 0.068 eV from the conduction-band bottom by a hydrogen-like model.", "At a charge of +1, it has 1 Hf at 1.90 Å, where Te had 3 Cu at 2.58 Å and 1 Hf at 2.76 Å (of which 3 Cu are now 2.91 Å away), and lies 0.9 Å off the site.", "At a charge of −1 the extra electrons spread widely from each of the search's usual starting structures that settled in PBEsol, whose conduction band lies too low. So four distorted starting structures were relaxed again at a k-point where that band lies 0.06 eV higher. None gave a settled structure with those electrons localised in the gap. A DX centre isn't ruled out."], "on_the_method": {"known_error": "Twenty donors' levels were 0.13 eV from measured ones on average, but the eight deeper than 0.1 eV were 0.3 off and the worst 1.2."}}, "run_times": {"this_property": ["Our DFT code, r²SCAN single point (12 atoms, 36 k-points): 14 s on 4 vCPUs (AMD EPYC).", "Our DFT code, HSE06 single point with band energies (12 atoms, 64 k-points, bands at 4 k-points): 6.8 min on 16 vCPUs (AMD EPYC).", "Our DFT code, HSE06 single point (12 atoms, 64 k-points): 3.2 min on 16 vCPUs (AMD EPYC).", "Our DFT code, r²SCAN single point with band energies (12 atoms, 80 k-points, bands at 4 k-points): 19 s on 4 vCPUs (AMD EPYC).", "Our DFT code, r²SCAN DFPT Γ-point phonons, permittivity and Born charges with their ground state (12 atoms, 135 k-points, 375-point k-mesh for the density and further k-points of its own for the field's response): 5.8 min on 16 vCPUs (AMD EPYC).", "pydefect, finite-size charge corrections, 12 runs: 2 to 3 s each on 4 vCPUs, summing to 25 s.", "Its runs, timed or not, include those on the perfect crystal, and the semilocal search for the defect's structures."]}}